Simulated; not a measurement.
{"formula": "Rh5InGa4", "space_group": "P4/mmm", "property": "electric field gradients and quadrupole couplings", "method": {"name": "r²SCAN", "program": "dft", "known_error": "In our tests on 74 crystals, 83 quadrupole couplings of various elements lay typically 10% from the measured ones, and within 25% four times in five, though small ones can be far off."}, "notes": ["The gradients are for atoms at rest. Vzz is the tensor's principal value of largest size. A coupling is the size of eQVzz/h, for the isotope's tabulated quadrupole moment Q (Stone, IAEA, INDC(NDS)-0833, 2021). A site's number counts its element's sites in the structure's order.", "Spin–orbit coupling is left out, which can move the gradients at and beside In. In our tests it moved some heavy elements' by next to nothing, and Bi's in Bi₂Se₃ by over half."], "caution": "Some of these results are doubtful; see the notes after them.", "structure": {"cell": {"a": 2.986, "c": 15.848}, "sites": [["Rh", "1a", 0, 0, 0], ["Rh", "2g", 0, 0, 0.1893], ["Rh", "2g", 0, 0, 0.3797], ["In", "1d", 0.5, 0.5, 0.5], ["Ga", "2h", 0.5, 0.5, 0.0961], ["Ga", "2h", 0.5, 0.5, 0.2894]], "relaxed_in": "r²SCAN", "starting_structure": "a calculated one from the Open Quantum Materials Database"}, "values": {"sites": {"Rh1": {"Vzz_1e21_V_per_m2": -0.37, "asymmetry": 0.0}, "Rh2": {"Vzz_1e21_V_per_m2": -0.17, "asymmetry": 0.0}, "Rh3": {"Vzz_1e21_V_per_m2": 1.53, "asymmetry": 0.0}, "In": {"Vzz_1e21_V_per_m2": -6.0, "asymmetry": 0.0, "isotope": "115In", "quadrupole_coupling_size_MHz": 112, "highest_NQR_line_MHz": 18.7}, "Ga1": {"Vzz_1e21_V_per_m2": -0.19, "asymmetry": 0.0, "Vzz_axis": "along c", "isotope": "69Ga", "quadrupole_coupling_size_MHz": 0.772, "highest_NQR_line_MHz": 0.386}, "Ga2": {"Vzz_1e21_V_per_m2": -0.62, "asymmetry": 0.0, "Vzz_axis": "along c", "isotope": "69Ga", "quadrupole_coupling_size_MHz": 2.56, "highest_NQR_line_MHz": 1.28}}}, "ground_state": {"method": "r²SCAN", "program": "dft", "energy_above_hull_meV_per_atom": 0, "magnetic_order": "none"}, "notes_on_the_results": {"notes": ["By Löwdin's projections, Ga1's p orbital along the axis of Vzz holds 0.73 electrons, and the two across it 0.72 each on average; Ga2's p orbital along the axis of Vzz holds 0.74 electrons, and the two across it 0.71 each on average. These counts move charge from anions to cations, so they compare only between sites with like neighbours, and to about 0.03 electron. In our tests an imbalance of under 0.2 electron followed the gradient poorly.", "At Rh1, Rh2, Rh3 and In, a coarser mesh of k-points may change the gradient by up to a quarter, or by 0.04 × 10²¹ V/m² where it is small."]}, "run_times": {"this_property": ["r²SCAN single point with electric field gradients (10 atoms, 2,888 k-points): 16 s on 16 vCPUs (AMD EPYC).", "r²SCAN single point with electric field gradients (10 atoms, 1,350 k-points): 35 s on 4 vCPUs (AMD EPYC).", "r²SCAN single point (10 atoms, 676 k-points): 28 s on 4 vCPUs (AMD EPYC).", "Together these used 8.5 vCPU-minutes."]}}